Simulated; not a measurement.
{"formula": "TiPd5Au4", "space_group": "C2/m", "property": "optical response and colour of a metal", "method": {"name": "r²SCAN", "program": "dft", "known_error": "In our tests on 21 metals, its reflectance near 633 nm missed the measured one by 4 percentage points in the median, but by 19 to 28 in copper, TiN and AuAl₂, and in an earlier test by 38 in VN."}, "notes": ["The spectrum is that of independent particles, without local fields or spin–orbit coupling. The free electrons' damping isn't calculated, but taken as 0.1 eV. The transitions between bands are smeared by 0.1 eV, and their lifetimes, which would smooth peaks and dips, are left out.", "A reflectance is a flat surface's at normal incidence, and the colour is that of its mirror reflection in daylight. They and ε are means over polarisations. The film is free-standing and has that mean ε, and the sunlight is AM1.5G. The sphere is far smaller than the wavelength, and a value for a range is a mean over photon energy.", "r²SCAN puts the filled d bands of Au too high, so any transitions from them begin too low, in a true metal by some tenths of an eV.", "The lowest plasmon is taken as the first energy at which ε₁ rises through zero with an ε₂ under 2, or under 5 if that zero is sharp."], "values": {"unscreened_plasma_energy_of_free_electrons_eV": 3.71, "least_unscreened_plasma_energy_over_polarisations_eV": 3.19, "polarisation_of_plasmon_and_onset": "in the direction in which the crystal conducts best", "lowest_plasmon_eV": null, "interband_onset_eV": null, "reflectance_percent": {"450 nm": 59, "550 nm": 64, "633 nm": 69, "650 nm": 70}, "permittivity_at_633_nm": {"ε1": -14, "ε2": 24}, "interband_ε2": {"0.5 eV": 65, "0.75 eV": 66, "1 eV": 70, "1.25 eV": 56, "1.5 eV": 44, "2 eV": 23, "3 eV": 13, "5 eV": 5.1}, "plasmonic_quality_−ε1/ε2_at_633_nm": 0.58, "colour_CIELAB": {"L*": 84, "a*": 2, "b*": 5, "C*": 5}, "sunlight_absorbed_by_an_opaque_piece_percent": 33, "daylight_through_a_10_nm_film_percent": 21, "width_of_hyperbolic_range_eV": 0.0, "absorption_of_a_small_sphere_in_water_um2_per_um3": {"400 to 700 nm": 14, "700 to 1350 nm": 2.9}, "mean_interband_ε2_from_800_to_2500_nm": 61}, "structure": {"cell": {"a": 14.522, "b": 3.947, "c": 5.63, "beta": 100.64}, "sites": [["Ti", "2a", 0, 0, 0], ["Pd", "2c", 0, 0, 0.5], ["Pd", "4i", 0.1995, 0, 0.6062], ["Pd", "4i", 0.4073, 0, 0.1872], ["Au", "4i", 0.1986, 0, 0.1029], ["Au", "4i", 0.4002, 0, 0.6887]], "relaxed_in": "r²SCAN", "starting_structure": "a calculated one from the Alexandria database"}, "ground_state": {"method": "r²SCAN", "program": "dft", "energy_above_hull_meV_per_atom": 44, "magnetic_order": "none"}, "notes_on_the_results": {"notes": ["The free electrons' plasma energy is 3.71 eV (4.4 at 4° from c, 3.5 along b and 3.2 nearly perpendicular to the bc plane). The plasmon is given for light polarised in the direction in which the crystal conducts best. That polarisation's ε₁ first rises through zero at 0.65 eV, but with an ε₂ of 57 that is too damped to count as a plasmon. That polarisation has no plasmon up to 24 eV.", "For light polarised in the direction in which the crystal conducts best, the ε₂ of the transitions between bands is already over 1 at 0.3 eV, the lowest energy that is looked at, so no onset is given.", "At 633 nm, depending on the polarisation, the reflectance runs from 68 to 70%, a contrast of 2 points.", "The absorption of a small sphere of it in water has no strong, clear peak between 0.5 and 5 eV, but rises to 99 μm² per μm³ by 5 eV. The sphere's plasmon needs ε₁ near −3.5 and a small ε₂.", "From 7.62 eV to 8 eV, the highest that is looked at, ε₁ is negative for one polarisation and positive for another, and that is the widest of several such stretches. But to count as hyperbolic it has to be larger in size than ε₂ in both, and no such range is 0.05 eV wide. Within that stretch it comes nearest at 7.94 eV, where ε is −0.19 + 2.9i at 16° from a and 0.19 + 2.9i at 26° from c."]}, "run_times": {"this_property": ["r²SCAN single point with independent-particle optics (10 atoms, 405 k-points, 168 bands, k·p interpolation between the k-points): 2.0 min on 16 vCPUs (Intel Xeon)."]}}